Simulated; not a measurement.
{"formula": "Hf3GeO8", "space_group": "P-43m", "property": "band gap under pressure", "method": {"name": "r²SCAN, from cells of slightly less and more volume with the shape and atoms relaxed, at 0 K", "program": "dft", "known_error": "In our tests of r²SCAN on nine mostly stiff crystals without moments, the gap's dE/d ln V was on average 1.0 eV from the measured one and its dE/dP 7 meV per GPa, though a soft crystal's error per GPa can be many times that."}, "notes": ["The slopes leave out spin–orbit coupling, which can change them.", "The remaining notes are on the crystal's structure and ground state.", "The gap in r²SCAN is typically 20 to 30% too narrow, by our tests."], "values": {"gap_slope_with_pressure_meV_per_GPa": 18.1, "gap_slope_with_log_volume_eV": -4.51, "least_direct_gap_slope_with_log_volume_eV": -4.68, "hydrostatic_bulk_modulus_GPa": 249}, "structure": {"cell": {"a": 5.036}, "sites": [["Hf", "3c", 0, 0.5, 0.5], ["Ge", "1a", 0, 0, 0], ["O", "4e", 0.2043, 0.2043, 0.2043], ["O", "4e", 0.6997, 0.6997, 0.6997]], "relaxed_in": "r²SCAN", "starting_structure": "a calculated one from the Alexandria database"}, "ground_state": {"method": "r²SCAN", "program": "dft", "energy_above_hull_meV_per_atom": 13, "band_gap_eV": 4.9, "band_gap_with_spin_orbit_eV": 4.89, "magnetic_order": "none"}, "notes_on_the_results": {"notes": ["With 2% less and more volume (steps of 0.02 in ln V), and the shape and atoms relaxed, the pressure changes by +5.18 and −4.76 GPa, which is a bulk modulus of 249 GPa.", "The r²SCAN gap changes by +90 meV when squeezed and by −90 meV when stretched, so dE/d ln V is −4.51 eV and dE/dP is 18.1 meV per GPa.", "The least direct gap changes by +93 meV when squeezed and by −94 meV when stretched, so its dE/d ln V is −4.68 eV and its dE/dP is 18.8 meV per GPa."]}, "run_times": {"this_property": ["r²SCAN relaxation in a fixed cell, 2 runs (12 atoms, 500 k-points): 8 s (2 steps) and 9 s (3 steps) on 16 vCPUs (AMD EPYC).", "r²SCAN relaxation in a fixed cell (12 atoms, 500 k-points, 3 steps): 27 s on 4 vCPUs (AMD EPYC).", "r²SCAN single point with band energies, 3 runs (12 atoms, 5×5×5 k-mesh, bands at 15 k-points): 7 to 8 s each on 4 vCPUs (AMD EPYC), summing to 23 s.", "Together these used 7.9 vCPU-minutes."]}}